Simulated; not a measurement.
{"formula": "InSb2Te4", "space_group": "R-3m", "property": "phonon-limited electrical resistivity", "method": {"name": "Harmonic phonons and their coupling to the electrons by linear response in PBEsol, with spin–orbit coupling, and then the Boltzmann equation, whose result our own script scales to the converged plasma energy", "program": "dft", "known_error": "In our tests on 16 heavy metals it gave 0.6 to 1.3 times the measured resistivities, and typically 0.85 times."}, "notes": ["The mesh of phonons stands for a supercell 17 Å wide. The electrons' smearing of 0.4 eV, with which the phonons were calculated, can hide a weak charge-density wave. For the sums over the Fermi surface, the phonons and their coupling were interpolated onto a much denser mesh.", "The resistivity that is given without an axis is the inverse of the conductivity's mean over directions, the mean free path is a mean too, and the plasma energy a root mean square.", "In our tests on 19 superconductors, which were without spin–orbit coupling, λ in PBEsol missed the value inferred from experiment by a factor of 1.4 on average.", "It's in PBEsol since we don't run r²SCAN's linear response with spin–orbit coupling."], "caution": "Some of these results are doubtful; see the notes after them.", "structure": {"cell": {"a": 4.291, "c": 41.81}, "sites": [["In", "3a", 0, 0, 0], ["Sb", "6c", 0, 0, 0.4243], ["Te", "6c", 0, 0, 0.1317], ["Te", "6c", 0, 0, 0.2898]], "relaxed_in": "r²SCAN+rVV10", "starting_structure": "a calculated one from the Alexandria database"}, "values": {"resistivity_300K_microohm_cm": 72, "resistivity_by_axis_300K_microohm_cm": {"a": 80, "c": 60}, "resistivity_rise_300K_percent_per_K": 0.34, "resistivity_77K_microohm_cm": 16, "resistivity_of_8nm_wire_along_best_of_three_axes_300K_microohm_cm": 76, "current_weighted_mean_free_path_300K_nm": 2.8, "drude_lifetime_300K_fs": 4.4, "electronic_thermal_conductivity_by_wiedemann_franz_300K_W_per_m_K": 10, "plasma_energy_eV": 3.9, "plasma_energy_by_axis_eV": {"a": 3.8, "c": 4.3}, "root_mean_square_fermi_speed_1e6_m_per_s": 0.57, "states_of_both_spins_at_fermi_level_per_eV_per_atom": 0.57, "electron_phonon_coupling_lambda": 0.95, "transport_electron_phonon_coupling": 0.98, "phonon_energy_below_which_half_of_the_transport_coupling_lies_meV": 9.7, "phonon_energy_below_which_half_of_the_resistivity_at_77K_lies_meV": 9.1}, "ground_state": {"method": "r²SCAN+rVV10", "program": "dft", "energy_above_hull_meV_per_atom": 37, "magnetic_order": "none"}, "notes_on_the_results": {"notes": ["A separate calculation in r²SCAN, without spin–orbit coupling, gave 260 μΩ cm at 300 K, so either value may be well off.", "The values aren't for the structure given, but for the one to which it relaxes again in PBEsol without dispersion forces or spin–orbit coupling, where its volume is 3.6% smaller, its cell's proportions change by 5% and its atoms move by up to 0.18 Å.", "The density of states is averaged over much less than 0.1 eV, and a mean over that range differs from it.", "In μΩ cm, the resistivity is 1207 times the transport coupling, λ_tr, over the square of the plasma energy in eV, times 0.99 for how fully 300 K excites the phonons, and times 0.96 for the rest: the current favours the states that scatter least, and the bands change within kT of the Fermi level. The rise with temperature and the value at 77 K are by Ziman's formula, which at 77 K lay 10 to 80% above the full Boltzmann equation in our tests.", "The mean free path is so short that a real crystal's resistivity would begin to saturate, below the value given. The wire is a square one along c, the best of three directions at right angles, whose walls scatter every electron diffusely. Wires in other directions may differ: in our two tests on cubic metals, they gave up to 7% more in NiAl, and about twice as much in ReO₃.", "The mean free path isn't scaled to the converged plasma energy, and its convergence with the mesh for the Fermi surface wasn't checked. With an eighth of the points on the mesh for the Fermi surface, the resistivity comes out within 1%, and the wire's differs by 1%. The full mesh's density of states is within 3% of the converged one. The phonons' own mesh wasn't refined. At q = (0, 0, 1.5) and q = (0.5, 0, 0.5) in the reciprocal axes of the cell that is given, where a distortion would double the primitive cell, the phonons are merely interpolated, so an instability there could be missed.", "The Fermi level lies on a narrow peak, where the density of states is 37% above its mean over about 0.2 eV either way. The smeared phonons don't feel that peak, and scattering would wash it out, so λ may be too high."]}, "run_times": {"this_property": ["PBEsol single point (7 atoms, 49 k-points): 5 s on 4 vCPUs (Intel Xeon).", "PBEsol relaxation (7 atoms, 196 k-points, 10 steps): 21 s on 4 vCPUs (Intel Xeon).", "PBEsol relaxation (7 atoms, 432 k-points, 5 steps): 11 s on 16 vCPUs (Intel Xeon).", "PBEsol+SOC DFPT electron–phonon coupling with its ground state, Boltzmann resistivity and Eliashberg equations (7 atoms, 128 k-points, 16-point q-mesh, 3,456-point fine k- and q-mesh): 17 min on 60 vCPUs (AMD EPYC).", "Together these used 17 vCPU-hours."]}}